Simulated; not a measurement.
{"formula": "Ni7Cu4Zn", "space_group": "P-1", "property": "electric field gradients and quadrupole couplings", "method": {"name": "r²SCAN", "program": "our DFT code", "known_error": "In our tests on 74 crystals, none a known magnet or with a U, 83 quadrupole couplings lay typically 10% from the measured ones, but small ones can be far off, and in four salts with nearly degenerate d orbitals Fe's Mössbauer splittings were mostly 1.6 to 3 times too large."}, "notes": ["The gradients are for atoms at rest. Vzz is the tensor's principal value of largest size. A coupling is the size of eQVzz/h, for the isotope's tabulated quadrupole moment Q (Stone, IAEA, INDC(NDS)-0833, 2021). A site's number counts its element's sites in the structure's order.", "The gradient at Ni1, Ni2, Ni3 and Ni4 is less sure than the known error says. In our repeats of gradients over 0.3 × 10²¹ V/m² that passed our other checks, our DFT code's and VASP's sizes differed by over a quarter at 17 of 48 sites of Ni and 12 of 44 of Ir, against 4% of all others.", "The gradients are those of the magnetic state, whose order, uneven filling of the orbitals or slight distortion can give a site a gradient or an asymmetry that the structure's symmetry forbids. Where it makes a site's atoms differ, the largest is given. An NQR line leaves out the hyperfine field of that order, which would split it.", "The remaining notes are on the crystal's structure and ground state.", "r²SCAN can give a metal moments that are too large, or that the real one lacks, and can choose the wrong order."], "caution": "Some of these results are doubtful; see the notes after them.", "values": {"sites": {"Ni1": {"Vzz_1e21_V_per_m2": 2.3, "asymmetry": 0.98, "isotope": "61Ni", "quadrupole_coupling_size_MHz": 9.02, "highest_NQR_line_MHz": 5.18}, "Ni2": {"Vzz_1e21_V_per_m2": 1.69, "asymmetry": 0.43, "isotope": "61Ni", "quadrupole_coupling_size_MHz": 6.63, "highest_NQR_line_MHz": 3.42}, "Ni3": {"Vzz_1e21_V_per_m2": -1.05, "asymmetry": 0.31, "isotope": "61Ni", "quadrupole_coupling_size_MHz": 4.11, "highest_NQR_line_MHz": 2.09}, "Ni4": {"Vzz_1e21_V_per_m2": -1.18, "asymmetry": 0.35, "isotope": "61Ni", "quadrupole_coupling_size_MHz": 4.63, "highest_NQR_line_MHz": 2.36}, "Cu1": {"Vzz_1e21_V_per_m2": 0.89, "asymmetry": 0.82, "Vzz_axis": "at 48° to its shortest bond (to Cu)", "isotope": "63Cu", "quadrupole_coupling_size_MHz": 4.73, "highest_NQR_line_MHz": 2.61}, "Cu2": {"Vzz_1e21_V_per_m2": 0.58, "asymmetry": 0.45, "Vzz_axis": "at 31° to its shortest bond (to Ni)", "isotope": "63Cu", "quadrupole_coupling_size_MHz": 3.07, "highest_NQR_line_MHz": 1.58}, "Zn": {"Vzz_1e21_V_per_m2": 1.26, "asymmetry": 0.11, "isotope": "67Zn", "quadrupole_coupling_size_MHz": 3.72, "highest_NQR_line_MHz": 1.11}}}, "structure": {"cell": {"a": 4.301, "b": 5.001, "c": 6.583, "alpha": 100.98, "beta": 108.79, "gamma": 89.92}, "sites": [["Ni", "1a", 0, 0, 0], ["Ni", "2i", 0.0036, 0.1673, 0.6686], ["Ni", "2i", 0.4952, 0.2466, 0.9977], ["Ni", "2i", 0.5013, 0.4155, 0.6677], ["Cu", "2i", 0.0009, 0.668, 0.6648], ["Cu", "2i", 0.4999, 0.0835, 0.334], ["Zn", "1c", 0, 0.5, 0]], "relaxed_in": "r²SCAN", "starting_structure": "a calculated one from the Alexandria database"}, "ground_state": {"method": "r²SCAN", "program": "our DFT code", "energy_above_hull_meV_per_atom": 51, "magnetic_order": "ferromagnetic", "kind_of_order_is_decided_in_this_method": false}, "notes_on_the_results": {"notes": ["At Cu2, a coarser mesh of k-points changes the gradient by 7%.", "By Löwdin's projections, Cu1's d orbitals hold 9.76 electrons, and dxy + dx²−y² − (dxz + dyz)/2 − dz² is 0.00, with z along the axis of Vzz; Cu2's d orbitals hold 9.75 electrons, and dxy + dx²−y² − (dxz + dyz)/2 − dz² is 0.00, with z along the axis of Vzz. These counts move charge from anions to cations, so they compare only between sites with like neighbours, and to about 0.03 electron. A positive imbalance makes Vzz more positive, but uneven p orbitals, which aren't counted, often outweigh it.", "At Ni1, Ni2, Ni3, Ni4 and Zn, a coarser mesh of k-points may change the gradient by up to a quarter, or by 0.04 × 10²¹ V/m² where it is small.", "Where the asymmetry is near 1, Vzz's sign and axis say little.", "The remaining notes are on the crystal's structure and ground state.", "The magnetic order is undecided, since the lowest states are too close to rank with confidence."]}, "run_times": {"this_property": ["Our DFT code, r²SCAN single point with electric field gradients, 2 runs (12 atoms, spin-polarised): 3.1 min (700 k-points) and 7.4 min (1,512 k-points) on 16 vCPUs (AMD EPYC).", "Our DFT code, r²SCAN single point (12 atoms, 768 k-points, spin-polarised): 3.5 min on 16 vCPUs (AMD EPYC).", "Together these used 3.7 vCPU-hours."]}}